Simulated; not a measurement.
{"formula": "Ni2ZrIn", "space_group": "Fm-3m", "property": "relaxed structure and formation energy", "method": {"name": "r²SCAN", "program": "dft", "known_error": "On alloys and other crystals with few anions or none in our tests, it missed measured formation enthalpies by 0.05 eV per atom and volumes by 1.5% on average."}, "notes": ["A learned potential took the relaxation's first steps, and DFT finished it. No distortion of lower symmetry was looked for, except any that an order of spins or orbitals brings, so the crystal may be unstable against one.", "The hull is built from a list of measured and predicted phases of these elements, in the same method. Most of those were relaxed by a learned potential and then loosely by DFT, which in a few left the potential's cell as it was.", "In our tests the cohesive energies of 22 transition metals missed by 0.4 eV per atom on average, and a compound carries its elements' errors in proportion.", "The states at the Fermi level are averaged over about 0.1 eV."], "structure": {"cell": {"a": 6.269}, "sites": [["Ni", "8c", 0.25, 0.25, 0.25], ["Zr", "4a", 0, 0, 0], ["In", "4b", 0.5, 0.5, 0.5]], "relaxed_in": "r²SCAN", "before_relaxation": {"source": "a calculated one from the Materials Project", "space_group": "Fm-3m", "cell": {"a": 6.269}, "sites": [["Ni", "8c", 0.25, 0.25, 0.25], ["Zr", "4a", 0, 0, 0], ["In", "4b", 0.5, 0.5, 0.5]]}}, "values": {"formation_energy_eV_per_atom": -0.439, "energy_above_hull_meV_per_atom": 1, "cohesive_energy_eV_per_atom": 4.79, "band_gap_eV": 0.0, "states_at_fermi_level_per_eV_per_atom": 0.8, "unenhanced_sommerfeld_coefficient_mJ_per_K2_per_mol_of_atoms": 1.88, "density_g_per_cm3": 8.72, "volume_Å3_per_atom": 15.4, "magnetic_order": "none", "dimensions_of_bonding": 3, "is_polar": false, "nearest_neighbours_Å": {"Ni–In": 2.71, "Ni–Zr": 2.71}, "neighbours": {"Ni": "4 Zr at 2.71 Å, 4 In at 2.71 Å and 6 Ni at 3.13 Å", "Zr": "8 Ni at 2.71 Å and 6 In at 3.13 Å", "In": "8 Ni at 2.71 Å and 6 Zr at 3.13 Å"}, "lowest_mixture_of_other_formulas": [{"formula": "ZrNiIn", "space_group": "Pmma", "share_of_atoms": 0.5, "formation_energy_eV_per_atom": -0.497, "structure_is_from": "Alexandria"}, {"formula": "ZrNi4In", "space_group": "F-43m", "share_of_atoms": 0.5, "formation_energy_eV_per_atom": -0.382, "structure_is_from": "the Materials Project"}], "energy_above_that_mixture_meV_per_atom": 1}, "notes_on_the_results": {"notes": ["The formation energy is relative to ferromagnetic fcc Ni, ω-Zr (lower in r²SCAN than its usual form) and tetragonal In.", "Learned potentials relaxed some other structures of this formula and put them higher, and DFT didn't calculate them. The nearest is in space group P4/mmm, and is estimated to lie about 130 meV per atom higher.", "The relaxed crystal is itself among the listed phases, one from the Materials Project, and the Materials Project or the COD lists a sample in its space group.", "No lower state came from starting with parallel or opposed spins."]}, "run_times": {"relaxation_and_ground_state": ["r²SCAN single point, 15 runs: from 1 s (4 atoms, 8×8×8 k-mesh, light settings) to 84 s (8 atoms, 256 k-points, spin-polarised, light settings) on 4 vCPUs, summing to 4.0 min.", "r²SCAN relaxation, 3 runs (4 atoms, 4 steps): from 14 s (15×15×15 k-mesh) to 56 s (9×9×9 k-mesh, spin-polarised) on 4 vCPUs (AMD EPYC), summing to 92 s.", "r²SCAN single point with band energies (4 atoms, 9×9×9 k-mesh, bands at 132 k-points): 4 s on 4 vCPUs (AMD EPYC).", "Together these used 23 vCPU-minutes."]}}